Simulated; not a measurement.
{"material": "amorphous SiO₂/largely crystalline HfO₂ with an oxide layer of 75% Dy and 25% Cs", "family": "dipole layers between amorphous silica and largely crystalline hafnia", "design": {"dopant": "Dy", "codopant": "Cs", "share": 25}, "added_cations_1e14_per_cm2": {"Cs": 1.81, "Dy": 5.44}, "method": "Learned potentials made this structure. NEP89 quenched the two films, and PET-MAD relaxed them, and then, with every mass set to 25 u, melted the middle of the stack at 5000 K, held it at 3200 K for 4.5 ps, cooled it to 1400 K in 9 ps and then to 100 K, and relaxed it. r²SCAN in our DFT code at 500 eV (PAW, Γ point, dipole correction) then relaxed it for up to 12 steps, towards 0.12 eV/Å. Atoms tagged 0 stayed where the potentials put them, and those tagged 2 moved as one body. The undoped stacks' and crystalline oxides' values were calculated beforehand in our DFT code, with the same PAW files. A threshold shift is the vacuum step of a blank, which is the same stack with a layer of HfO₂, less this stack's. The learned potential is poor for open 4f shells, so it melted Y in place of Dy, and only the DFT relaxation tells the two apart. There Dy is trivalent, with its 4f electrons held in the core, so their levels are left out of the gap.", "check_against_measurements": "This method missed its check: for six elements, differences between mean shifts were 0.32 V off, where 0.25 was allowed and predicting no change gives 0.44. That supports a large change's direction, and not its size. The other quantities are unchecked. No measured shift was compared for Cs. Measured with Dy alone, in other stacks: about −0.25 V from a 1 nm cap, of which an unknown share reached the interface (Van Elshocht et al., Journal of Vacuum Science and Technology B 27, 209, 2009).", "limits": "There is no silicon channel, gate metal or fixed charge, and the layer was put at the interface by hand. The potentials have no explicit long-range electrostatics. PET-MAD's energies favour large dipoles more than r²SCAN's do, so it probably exaggerates differences between layers. The slab's free faces can set its gap. The melt's height is fixed by an assumed volume for each oxide, which the added thickness mostly repeats.", "note": "This is one small glass. Its step scatters from glass to glass by 0.6 to 1.2 V, depending on the layer, so only the mean of many is a prediction. A state's shares are as our DFT code divides it among the atoms, and another division would give other shares.", "caution": "Some of these results are doubtful; see the notes after them.", "zero_of_the_shifts": "The blank only adds HfO₂ to HfO₂, which should shift nothing, yet its vacuum step lies 0.26 ± 0.05 V from that of the stack with no layer, for an unknown cause. So the zero of these shifts is unsure by about that much, and those from the blank were mostly more negative than the measured ones.", "threshold_shift_of_all_cells_V": {"mean": -0.76, "standard_error": 0.079, "cells": 125, "mean_from_the_stack_with_no_layer": -0.489}, "r2SCAN": {"vacuum_step_hafnia_less_silica_eV": -0.35, "slab_gap_eV": 3.923, "highest_filled_state_shares": {"O": 0.96, "Si": 0.0, "Hf": 0.04, "Dy": 0.0, "Cs": 0.0}, "lowest_empty_state_shares": {"O": 0.53, "Si": 0.01, "Hf": 0.34, "Dy": 0.09, "Cs": 0.03}, "threshold_shift_V": -1.032, "largest_force_left_eV_per_angstrom": 0.076, "dopants": {"Cs": {"effective_coordination_number": 6.73, "oxygen_bond_angstrom": 3.207, "share_of_its_oxygens_on_Si": 0.57, "share_of_its_oxygens_on_Hf": 0.43}, "Dy": {"effective_coordination_number": 5.23, "oxygen_bond_angstrom": 2.235, "share_of_its_oxygens_on_Si": 0.32, "share_of_its_oxygens_on_Hf": 0.64}}, "Si_O_Si_bridges": 45, "oxygens_on_one_Si": 6, "O_O_bonds": 0}, "structure_from_the_learned_potentials": {"cell_angstrom": [10.5, 10.5, 30.0], "elements": "O O O O O O O O Si O Si O O O Si O Si O O Si O Si O O Si Si Si O O O Si O O O Si O Si O O O Si O O O O O O O O Si Si Si Si O Si O O O O Si O O Si O Si O Si O O O Si Si Hf O O Hf Hf O O O O Hf O O O O O Hf O Hf O O O O Hf O O Hf O Hf O Hf O O O O O O Hf O O O O Hf Hf Hf O Hf O O Hf O O O Hf O Hf O O O Hf Hf O O Hf O Hf O O O Hf O Hf O O O Dy O Cs Dy Dy O Dy O O O Dy O Cs O O Dy", "tags": "001010101101101100101000000111100101010101101000101000101111001110101011212122221212212111121121211212122211222212112122112122122122112111121211111111111111111111", "positions_angstrom": [[5.346, 7.885, 5.712], [6.791, 5.822, 6.113], [7.744, 2.023, 12.16], [0.037, 2.566, 6.928], [6.542, 6.683, 11.934], [3.437, 4.273, 8.347], [8.711, 5.306, 12.363], [1.665, 0.792, 5.96], [3.993, 8.777, 11.683], [5.853, 0.477, 10.233], [1.586, 2.216, 6.722], [7.275, 4.888, 10.161], [0.619, 9.295, 11.131], [2.336, 8.826, 7.459], [7.117, 10.228, 9.54], [1.744, 3.315, 10.211], [7.77, 0.373, 6.561], [4.191, 5.452, 6.089], [6.331, 4.143, 12.569], [1.474, 7.513, 7.935], [5.148, 1.832, 12.447], [8.383, 5.905, 6.382], [7.542, 0.557, 8.156], [5.347, 9.317, 7.909], [9.937, 8.491, 6.172], [5.214, 8.133, 9.023], [2.143, 9.734, 6.098], [0.472, 4.071, 12.28], [5.149, 8.632, 12.787], [4.208, 8.118, 10.23], [8.897, 1.045, 11.603], [5.153, 6.782, 8.108], [8.458, 3.424, 8.248], [1.719, 1.772, 12.477], [2.932, 2.97, 9.162], [3.668, 10.387, 11.541], [5.375, 6.476, 6.511], [7.759, 8.729, 13.242], [8.534, 5.994, 8.008], [2.587, 8.072, 12.098], [9.028, 3.075, 6.75], [6.623, 2.405, 14.604], [9.86, 4.956, 10.019], [8.937, 9.77, 6.262], [0.448, 6.643, 11.746], [9.098, 7.178, 5.636], [3.725, 9.862, 5.656], [1.899, 6.135, 7.155], [8.354, 10.465, 10.555], [8.52, 4.809, 9.118], [6.473, 7.723, 13.179], [2.922, 4.879, 6.916], [5.168, 9.394, 6.28], [10.449, 7.977, 7.627], [9.036, 9.491, 13.882], [0.84, 8.941, 5.393], [6.719, 8.617, 9.634], [10.068, 1.945, 10.955], [9.481, 0.294, 12.947], [0.915, 2.701, 11.475], [6.382, 10.398, 5.847], [2.355, 1.893, 8.109], [1.25, 7.859, 11.029], [4.049, 2.259, 10.088], [6.492, 2.57, 13.039], [8.192, 1.866, 6.053], [4.671, 1.145, 11.07], [2.261, 3.598, 6.124], [1.657, 7.324, 9.538], [8.988, 4.465, 5.898], [10.136, 5.274, 11.588], [7.204, 5.228, 11.752], [3.9, 2.452, 24.182], [3.874, 7.683, 20.522], [2.611, 4.205, 24.552], [5.259, 7.743, 19.05], [1.234, 4.204, 23.082], [0.112, 9.454, 22.785], [7.892, 5.947, 22.591], [7.886, 9.449, 22.59], [1.393, 0.639, 20.936], [3.897, 9.452, 24.182], [4.99, 4.503, 16.105], [5.365, 5.953, 22.784], [5.051, 7.702, 24.603], [4.048, 9.554, 18.639], [2.638, 9.452, 22.599], [5.135, 6.424, 16.157], [7.21, 4.19, 20.848], [0.153, 0.919, 19.244], [6.575, 7.667, 20.96], [7.856, 7.701, 24.543], [6.67, 0.684, 20.914], [2.239, 9.812, 15.058], [1.234, 7.705, 23.083], [3.954, 0.756, 20.67], [2.606, 0.702, 24.553], [2.763, 9.526, 20.449], [1.37, 7.871, 20.946], [3.902, 5.952, 24.18], [1.569, 2.408, 19.056], [6.486, 4.204, 23.077], [1.394, 9.536, 18.892], [10.297, 7.705, 24.607], [5.053, 4.203, 24.604], [2.608, 7.705, 24.555], [6.679, 2.18, 18.741], [1.573, 4.206, 21.059], [9.145, 9.452, 24.174], [2.642, 5.956, 22.598], [0.115, 2.454, 22.786], [5.361, 9.454, 22.787], [3.997, 4.323, 20.286], [9.147, 2.453, 24.175], [5.351, 0.693, 19.201], [2.298, 2.273, 17.144], [5.048, 0.703, 24.606], [2.934, 2.651, 20.478], [7.855, 0.705, 24.539], [10.295, 0.703, 24.603], [0.312, 7.838, 19.152], [4.008, 2.146, 18.437], [7.858, 4.205, 24.552], [9.12, 7.509, 20.238], [6.478, 0.704, 23.074], [7.889, 2.461, 22.591], [8.118, 9.446, 20.485], [0.118, 5.955, 22.79], [10.3, 4.202, 24.605], [5.738, 8.229, 16.948], [1.232, 0.704, 23.081], [9.147, 5.951, 24.177], [10.454, 8.768, 14.053], [9.195, 0.592, 20.7], [6.481, 7.704, 23.073], [4.016, 6.474, 18.076], [2.762, 5.834, 20.5], [6.632, 9.435, 19.137], [8.755, 10.008, 15.404], [2.64, 2.45, 22.6], [7.661, 6.089, 20.407], [5.362, 2.454, 22.786], [7.916, 2.334, 20.32], [1.387, 6.099, 19.046], [3.68, 1.488, 15.929], [0.693, 1.018, 17.09], [4.046, 9.761, 16.308], [1.756, 3.978, 16.382], [3.298, 4.3, 13.554], [0.458, 9.484, 16.193], [1.47, 10.162, 12.972], [9.389, 2.486, 19.04], [7.493, 9.484, 17.106], [5.89, 0.358, 16.989], [0.438, 7.535, 17.121], [9.302, 9.564, 18.57], [5.556, 2.524, 16.589], [3.434, 7.056, 15.526], [9.334, 3.082, 15.806], [6.751, 6.346, 18.702], [6.294, 6.945, 14.551], [2.088, 6.036, 16.966]]}, "structure_after_r2SCAN": {"cell_angstrom": [10.5, 10.5, 30.0], "elements": "O O O O O O O O Si O Si O O O Si O Si O O Si O Si O O Si Si Si O O O Si O O O Si O Si O O O Si O O O O O O O O Si Si Si Si O Si O O O O Si O O Si O Si O Si O O O Si Si Hf O O Hf Hf O O O O Hf O O O O O Hf O Hf O O O O Hf O O Hf O Hf O Hf O O O O O O Hf O O O O Hf Hf Hf O Hf O O Hf O O O Hf O Hf O O O Hf Hf O O Hf O Hf O O O Hf O Hf O O O Dy O Cs Dy Dy O Dy O O O Dy O Cs O O Dy", "tags": "001010101101101100101000000111100101010101101000101000101111001110101011212122221212212111121121211212122211222212112122112122122122112111121211111111111111111111", "positions_angstrom": [[5.346, 7.885, 5.712], [6.791, 5.822, 6.113], [7.728, 2.168, 12.037], [0.037, 2.566, 6.928], [6.441, 6.747, 11.869], [3.437, 4.273, 8.347], [8.632, 5.402, 12.323], [1.665, 0.792, 5.96], [3.912, 8.843, 11.62], [5.796, 0.455, 10.179], [1.586, 2.216, 6.722], [7.247, 4.93, 10.113], [0.52, 9.287, 11.022], [2.336, 8.826, 7.459], [7.088, 10.23, 9.525], [1.738, 3.382, 10.174], [7.77, 0.373, 6.561], [4.191, 5.452, 6.089], [6.229, 4.211, 12.452], [1.474, 7.513, 7.935], [5.168, 1.813, 12.416], [8.383, 5.905, 6.382], [7.542, 0.557, 8.156], [5.347, 9.317, 7.909], [9.937, 8.491, 6.172], [5.214, 8.133, 9.023], [2.143, 9.734, 6.098], [0.377, 4.082, 12.256], [5.084, 8.737, 12.703], [4.169, 8.146, 10.191], [8.867, 1.166, 11.495], [5.153, 6.782, 8.108], [8.458, 3.424, 8.248], [1.672, 1.814, 12.377], [2.932, 2.97, 9.162], [3.588, 10.445, 11.456], [5.375, 6.476, 6.511], [7.703, 8.859, 12.973], [8.534, 5.994, 8.008], [2.516, 8.142, 12.046], [9.028, 3.075, 6.75], [6.622, 2.578, 14.517], [9.846, 4.983, 10.014], [8.937, 9.77, 6.262], [0.429, 6.653, 11.752], [9.098, 7.178, 5.636], [3.725, 9.862, 5.656], [1.899, 6.135, 7.155], [8.315, 10.531, 10.519], [8.52, 4.809, 9.118], [6.428, 7.853, 13.064], [2.922, 4.879, 6.916], [5.168, 9.394, 6.28], [10.449, 7.977, 7.627], [8.933, 9.608, 13.704], [0.84, 8.941, 5.393], [6.719, 8.612, 9.627], [10.038, 2.027, 10.802], [9.467, 0.415, 12.815], [0.866, 2.759, 11.404], [6.382, 10.398, 5.847], [2.355, 1.893, 8.109], [1.188, 7.871, 10.991], [4.063, 2.303, 10.081], [6.472, 2.66, 12.95], [8.192, 1.866, 6.053], [4.652, 1.157, 11.041], [2.261, 3.598, 6.124], [1.642, 7.296, 9.528], [8.988, 4.465, 5.898], [10.076, 5.313, 11.586], [7.13, 5.305, 11.691], [3.596, 2.868, 23.901], [3.564, 8.095, 20.247], [2.307, 4.621, 24.271], [4.975, 8.143, 18.805], [0.931, 4.62, 22.801], [-0.191, 9.87, 22.504], [7.588, 6.363, 22.31], [7.583, 9.865, 22.31], [1.092, 1.04, 20.64], [3.593, 9.868, 23.902], [4.88, 4.831, 15.816], [5.062, 6.369, 22.503], [4.747, 8.118, 24.322], [3.779, 9.957, 18.398], [2.335, 9.868, 22.318], [4.922, 6.744, 15.966], [6.895, 4.607, 20.57], [-0.131, 1.376, 18.969], [6.26, 8.047, 20.674], [7.553, 8.117, 24.262], [6.392, 1.102, 20.645], [1.991, 10.09, 14.97], [0.93, 8.121, 22.803], [3.667, 1.151, 20.414], [2.302, 1.118, 24.273], [2.46, 9.94, 20.166], [1.062, 8.3, 20.667], [3.599, 6.368, 23.899], [1.323, 2.82, 18.776], [6.182, 4.62, 22.796], [1.12, 9.916, 18.555], [9.993, 8.121, 24.326], [4.749, 4.619, 24.324], [2.305, 8.121, 24.274], [6.433, 2.574, 18.473], [1.285, 4.613, 20.765], [8.841, 9.868, 23.894], [2.338, 6.372, 22.318], [-0.189, 2.87, 22.505], [5.057, 9.87, 22.506], [3.724, 4.732, 20.02], [8.843, 2.869, 23.894], [5.092, 1.092, 18.962], [2.057, 2.661, 16.876], [4.745, 1.119, 24.326], [2.665, 3.062, 20.214], [7.552, 1.121, 24.259], [9.992, 1.119, 24.323], [0.03, 8.223, 18.891], [3.765, 2.534, 18.177], [7.554, 4.622, 24.272], [8.822, 7.924, 19.959], [6.174, 1.12, 22.794], [7.585, 2.877, 22.311], [7.848, 9.867, 20.219], [-0.186, 6.371, 22.51], [9.996, 4.618, 24.325], [5.44, 8.61, 16.706], [0.928, 1.12, 22.801], [8.843, 6.367, 23.897], [10.329, 8.882, 13.952], [8.905, 1.016, 20.408], [6.177, 8.12, 22.793], [3.744, 6.852, 17.803], [2.477, 6.23, 20.232], [6.357, 9.822, 18.892], [8.545, 10.18, 15.171], [2.337, 2.866, 22.319], [7.374, 6.499, 20.13], [5.059, 2.87, 22.505], [7.635, 2.765, 20.07], [1.129, 6.508, 18.766], [3.463, 1.861, 15.687], [0.394, 1.476, 16.833], [3.822, 10.144, 16.122], [1.571, 4.389, 16.141], [3.212, 4.522, 13.355], [0.176, 9.88, 16.08], [1.346, 10.228, 12.868], [9.152, 2.99, 18.851], [7.225, 9.8, 16.853], [5.672, 0.711, 16.776], [0.104, 7.875, 16.874], [9.036, 9.982, 18.295], [5.355, 2.855, 16.374], [3.265, 7.294, 15.192], [9.033, 3.94, 15.941], [6.496, 6.764, 18.402], [6.315, 7.193, 14.497], [1.826, 6.463, 16.662]]}, "notes_on_the_results": {"known_limit": "Where our DFT code holds a lanthanide's 4f shell in the core, it uses pslibrary's PAW files with an added f projector. That projector was set by agreement with VASP, so a repeat in VASP isn't wholly independent. "}, "run_times": ["melt and quench of 2 cells with the learned potential PET-MAD, 64 runs (162 atoms): 1,912 to 5,877 s each on 4 vCPUs (AMD EPYC, Intel Xeon).", "r²SCAN relaxation in our DFT code, 126 runs (162 atoms): 134 to 1,678 s each on 16 vCPUs (AMD EPYC, Intel Xeon).", "HSE06 single point in our DFT code, 4 runs (162 atoms): 499 to 772 s each on 16 vCPUs (AMD EPYC)."]}